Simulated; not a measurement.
{"step": "Ir(hfac)(CO)* → Ir(hfac)* + CO*", "abbreviations": {"hfac": "hexafluoroacetylacetonate, C5HO2F6"}, "face": "Ir(100)", "about": "Part of a network of reactions for the thermal atomic layer deposition of Ir on itself. The slab was cut from the crystal at rev-vdW-DF2's lattice (a = 3.859 Å), and is 7.7 Å thick, with its lowest 60% of atoms held. In rev-vdW-DF2 its surface energy is 22% above that of the lowest face that was tried, (111). In rev-vdW-DF2's tests of this slab with Cl, CO and an adatom, a finer k-mesh than the energies' moved an energy of adsorption by up to 0.009 eV (0.5%), a wider cell (where the site was the same) by 0.02 eV (0.9%), and more held layers by 0.06 eV (3.3%), where the percentages are of those energies' mean size. This face is as it was cut. A real clean Ir(100) takes on a denser, nearly hexagonal top layer, which many adsorbates undo, and which wasn't calculated.", "method": "Plane-wave PAW DFT in our DFT code. rev-vdW-DF2 made the structures and vibrations, from starts that learned potentials proposed, and r²SCAN+rVV10, optB88-vdW and RPBE are single points on those structures. optB88-vdW is close kin to rev-vdW-DF2, so their agreement shows little, and RPBE has no dispersion, so it binds large fragments too weakly. A star marks what is adsorbed. Each fragment is alone in its cell on a clean face, where a film that grows is crowded and rough. Energies are electronic, with no zero-point energy unless they say so. The slab is Ir125, with its lowest 75 atoms held, in a cell of 1.86 nm² by 25 Å, with a dipole correction. Its k-mesh is 2×2 shifted for structures and 3×3 shifted for energies, which are extrapolated from a Gaussian smearing of 0.2 eV. Each energy had a search for lower electronic states. rev-vdW-DF2's also tested for a magnet, and the other methods have spin only where it found one. Wavenumbers are with the slab held still, so by the reduced mass the stretch of a bond to one of its atoms is too low, by up to about half where that atom is much the lighter. Reactants and products are each at their lowest found, and apart, from runs that aren't among those timed here. Atoms count as bonded within 1.22 times the sum of their covalent radii plus 0.1 Å, and hollows of different stacking aren't told apart.", "search": "The learned potential PET-MAD began 18 scans and 40 guesses with the bonds half made, and refined the lowest, which it also tried at 24 other places. Another learned potential climbed from 32 copies of the lowest tops. A second search began from a low pose of Ir(hfac)(CO)* that DFT had relaxed, and DFT also tried pulling that apart. DFT tried 4 of the lowest paths, and a lower one may exist. Moves between sites and conformers are taken to be faster than the step. One calculator jumped between all these structures, which is the likely cause of any warning on its trajectory's energy.", "known_errors": ["Against 15 barriers of small molecules on Ru, Rh, Ir and NiAl, derived from measurements (three are those of functionals that match molecular beams, one of them RPBE), the mean absolute error was 0.41 eV (46% of the mean size) in rev-vdW-DF2, 0.50 (55%) in r²SCAN+rVV10, 0.35 (39%) in optB88-vdW and 0.16 (18%) in RPBE. On average rev-vdW-DF2 put the 7 from the gas 0.56 eV (77%) too low, the 5 splittings on the surface 0.29 eV (31%) too low and the 3 recombinations 0.28 eV (22%) too high. In rev-vdW-DF2, 29 differences between them of over 0.2 eV (0.87 on average) were 58% off, and 86% had the right sign. So rev-vdW-DF2 missed our pass mark (0.2 eV and 25%, with differences under 50% off and 85% right in sign). RPBE met it. Trends between faces are barely tested. No measured case had a halogen, a precursor or a large ligand, or was on Mo or a silicide.", "In all 26 whole reactions that were checked against tabulated enthalpies (of metal halides, carbonyls and RuO₄), all four methods put the way from the gaseous precursor to the film too far uphill, by a mean 1.6 to 1.9 eV a molecule (47% to 57% of the mean size). Their spread doesn't show this error, and how it's shared among the steps is unknown.", "A random 162 steps were searched again on PET-MAD alone, about three times as hard and from another seed. In rev-vdW-DF2 its top was over 0.1 eV lower (about 14% of a typical barrier) in 24, and that much higher in 11. Only 10 of the lower ones were converged saddles that lead to the products, and those were at most 0.5 eV lower.", "As a test of the program alone, VASP made r²SCAN+rVV10 single points on the same structures for 1099 steps of smaller fragments without spin. Its barriers differed from our DFT code's by a mean 0.004 eV (0.6% of their mean size), and by at most 0.03."], "outcome": "The top is a saddle that was converged on DFT's forces, with a negative curvature along its mode. DFT relaxations from its two sides gave the structures before and after it. Those could stop at 0.05 eV/Å, so either may be a shelf and no true minimum.", "top_above_the_reactants_eV": {"rev-vdW-DF2": 0.42, "r²SCAN+rVV10": 0.46, "optB88-vdW": 0.38, "RPBE": 0.43, "range": "0.08 eV, 19% of their mean size (0.08 eV without RPBE)"}, "reaction_energy_eV": {"rev-vdW-DF2": 0.02, "r²SCAN+rVV10": -0.07, "optB88-vdW": 0.02, "RPBE": 0.12, "range": "0.19 eV, of values near zero (0.09 eV without RPBE)", "signs": "differ, but only by RPBE's"}, "rates": {"about": "By transition-state theory, at kT/h over the highest in free energy of the top and the two sides, with no tunnelling, diffusion or count of equivalent paths. Where two fragments meet, a constant is per site, and is to be multiplied by both coverages. The adsorbate's atoms vibrate harmonically on a rigid slab, with imaginary modes and those under 50 cm⁻¹ raised to that, which understates the entropy of what is loosely bound.", "°C": [200, 300, 400], "forward": {"rev-vdW-DF2_zero_point_change_to_the_top_eV": -0.01, "rev-vdW-DF2_prefactor_over_the_top_at_300_°C_per_s": "3.7e+12", "log10_rate_constant_per_s": {"rev-vdW-DF2": [8.1, 8.9, 9.5], "r²SCAN+rVV10": [7.7, 8.6, 9.2], "optB88-vdW": [8.6, 9.3, 9.8], "RPBE": [8.1, 8.9, 9.4], "range": [0.9, 0.7, 0.6], "range_without_RPBE": [0.9, 0.7, 0.6]}}, "backward": {"rev-vdW-DF2_zero_point_change_to_the_top_eV": 0.0, "rev-vdW-DF2_prefactor_over_the_top_at_300_°C_per_s": "6.0e+12", "log10_rate_constant_per_s": {"rev-vdW-DF2": [8.5, 9.3, 9.8], "r²SCAN+rVV10": [7.2, 8.2, 8.9], "optB88-vdW": [9.0, 9.7, 10.1], "RPBE": [9.5, 10.1, 10.5], "range": [2.3, 1.9, 1.6], "range_without_RPBE": [1.8, 1.5, 1.2]}}}, "in_rev-vdW-DF2": {"apart": {"Ir(hfac)(CO)*": "Ir to 4 Ir; O to 1 Ir (×2); C to 1 Ir (×2); C to 2 Ir", "Ir(hfac)*": "Ir to 4 Ir; C to 1 Ir (×3); O to 2 Ir", "CO*": "C to 1 Ir"}, "along_the_path": {"before": {"eV_against_the_top_on_the_structures_mesh": -0.13, "parting_Ir1–C2_Å": 2.04, "bonded": "Ir to 4 Ir; C to 1 Ir (×3); O to 2 Ir"}, "top": {"eV_against_the_top_on_the_structures_mesh": 0.0, "parting_Ir1–C2_Å": 2.54, "bonded": "Ir to 4 Ir; C to 1 Ir (×3); O to 2 Ir"}, "after": {"eV_against_the_top_on_the_structures_mesh": -0.04, "parting_Ir1–C2_Å": 2.98, "bonded": "Ir to 4 Ir; C to 1 Ir (×3); O to 2 Ir"}}, "at_the_top": {"bonds_to_the_slab_Å": {"Ir1–Ir(s)": [2.53, 2.56, 2.66, 2.67], "C2–Ir(s)": [1.86], "O4–Ir(s)": [2.05, 2.29], "C5–Ir(s)": [2.19], "C6–Ir(s)": [2.17]}, "own_bonds_Å": {"C2–O3": 1.16, "O4–C5": 1.41, "C5–C6": 1.51, "C6–C8": 1.46, "Ir1–O9": 2.02, "C8–O9": 1.27, "C8–C10": 1.55, "C10–F11": 1.35, "C10–F12": 1.34, "C10–F13": 1.35, "C5–C14": 1.54, "C14–F15": 1.35, "C14–F16": 1.35, "C14–F17": 1.36}, "bader_charge_e": -0.87, "bader_charges_e": {"Ir1": 0.3, "C2": 0.91, "O3": -1.08, "O4": -0.92, "C5": 0.41, "C6": -0.1, "C8": 0.8, "O9": -1.06, "C10": 1.78, "F11": -0.61, "F12": -0.63, "F13": -0.64, "C14": 1.76, "F15": -0.63, "F16": -0.64, "F17": -0.61}, "work_function_eV": {"clean": 5.81, "with_it": 5.86}, "d_band_centre_of_the_bonded_atoms_when_clean_eV": -2.03, "largest_move_of_a_slab_atom_Å": 0.29, "wavenumbers_cm-1": "86i 37 42 49 53 58 59 73 96 114 117 139 168 172 201 237 268 289 300 321 343 395 419 454 461 473 484 504 522 552 578 609 659 685 737 785 826 895 963 1004 1064 1080 1094 1116 1136 1163 1190 1346 1415 1944 3029", "structure_Å": "Ir1 0.00 0.00 1.80; C2 1.63 1.93 2.11; O3 1.80 2.17 3.23; O4 -2.93 -1.55 1.62; C5 -3.12 -2.92 1.89; C6 -1.78 -3.59 2.13; H7 -1.89 -4.60 2.54; C8 -0.67 -2.89 2.76; O9 -0.43 -1.65 2.88; C10 0.32 -3.76 3.57; F11 0.00 -3.66 4.89; F12 1.59 -3.33 3.43; F13 0.27 -5.07 3.24; C14 -4.04 -3.05 3.12; F15 -4.30 -4.35 3.38; F16 -5.21 -2.40 2.98; F17 -3.42 -2.53 4.22; Ir(s) 1.44 -1.18 0.04; Ir(s) 1.45 1.64 0.28; Ir(s) -1.35 -1.16 0.00; Ir(s) -1.31 1.55 0.07; Ir(s) -4.15 -1.13 0.02; Ir(s) -4.00 -3.84 0.11; Ir(s) -1.28 -3.92 0.05"}}, "notes": ["Whatever has over nine atoms other than H is in a wider cell than the rest. Each energy is taken against its own cell's clean slab."], "doubts": ["Some of these results are doubtful; see the notes after them."], "notes_on_the_results": {"doubts": ["Ir(hfac)(CO)* is 0.28 eV higher in rev-vdW-DF2 in the lowest pose found with no bond past the usual limit."]}, "run_times": ["a search for a fragment's poses with the learned potential PET-MAD (142 atoms): 1,454 s on 16 vCPUs (Intel Xeon).", "a search for a step's saddles with the learned potential PET-MAD, 2 runs (142 atoms): 2,837 to 3,598 s each on 16 vCPUs (AMD EPYC, Intel Xeon).", "rev-vdW-DF2 search for a saddle and its ends in our DFT code, with the learned potential PET-MAD choosing the steps, 4 runs (142 atoms): 1,904 to 4,252 s each on 16 vCPUs (AMD EPYC, Intel Xeon).", "rev-vdW-DF2 relaxation of a slab in our DFT code (125 atoms): 186 s on 16 vCPUs (Intel Xeon).", "a run of our DFT code that needed more memory, 2 runs (125 to 142 atoms): 290 to 450 s each on 16 vCPUs (Intel Xeon).", "rev-vdW-DF2 single point on a slab in our DFT code, with a search for lower electronic states, 2 runs (125 to 142 atoms): 403 to 863 s each on 32 vCPUs (AMD EPYC, Intel Xeon).", "r²SCAN+rVV10 single point on a slab in our DFT code, with a search for lower electronic states, 2 runs (125 to 142 atoms): 405 to 986 s each on 16 vCPUs (AMD EPYC, Intel Xeon).", "optB88-vdW single point on a slab in our DFT code, with a search for lower electronic states, 2 runs (125 to 142 atoms): 155 to 183 s each on 16 vCPUs (AMD EPYC).", "RPBE single point on a slab in our DFT code, with a search for lower electronic states, 2 runs (125 to 142 atoms): 177 to 231 s each on 16 vCPUs (AMD EPYC, Intel Xeon).", "rev-vdW-DF2 single point on a slab in our DFT code, with a search for lower electronic states (125 atoms): 291 s on 16 vCPUs (Intel Xeon).", "searches for saddles and their ends with a learned potential, and not DFT (142 atoms): 15 s on one shared H100.", "rev-vdW-DF2 force constants of an adsorbate by finite differences in our DFT code, 3 runs (142 atoms): 2,686 to 5,468 s each on 16 vCPUs (Intel Xeon)."]}